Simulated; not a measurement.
{"material": "amorphous Ti₀.₅Y₀.₅O₁.₂₇N₀.₃₂ on 4H-SiC", "family": "amorphous insulators on GaN and silicon carbide", "design": {"channel": "4H-SiC", "host": "Y", "guest": "Ti", "share": 0.5, "nitrogen": 0.2}, "what": "one cell of amorphous Ti₀.₅Y₀.₅O₁.₂₇N₀.₃₂", "formula": "Ti20Y20N12O52", "method": "Quenched from the melt with the learned potential PET-MAD, which also gave the vibrations, and relaxed with its cell in r²SCAN (our DFT code). The gap with vibrations is from one snapshot, so its difference from the gap at rest is noisy. A gap is at Γ. It passes over one filled level for every 20 anions, and up to as many empty ones that are spread over fewer than ten atoms. The optical permittivity is from r²SCAN in VASP.", "check_against_measurements": {"summary": "Barriers for holes were compared with 18 photoemission values from three groups, mostly of simple oxides on GaN. A change of insulator within one group's values was 0.63 eV off, against 1.03 eV for predicting no change, but among the metal oxides alone it was hardly better than predicting no change. Barriers for electrons failed the same check (1.6 eV off, no better than no change), and oxynitrides, the interface's own dipole and the other properties are unchecked.", "properties": {"barrier for holes": {"bar": "missed, with an error in a change of 0.63 eV, where 0.5 was allowed and predicting no change gives 1.03", "least_change_taken_as_resolved": "0.65 eV"}}, "failed": {"barrier for electrons": "an error in a change of 1.63 eV, against a bar of 0.50 and 1.60 for predicting no change"}}, "known_limit": "Against 12 measured cases on GaN and SiC, ten of this method's conduction edges were within about 0.8 eV, as often high as low. MgO's was about 3 eV too low, and that of an oxide of Al and Ti 1.5 eV too high. So a change in the barrier for electrons between insulators was no better than predicting none.", "caveats": ["By our own rule, a cell is partly crystallised if its cations' strongest Bragg peak is over half a perfect crystal's. Glassy ones have 0.15 to 0.4 of it, and some lie between.", "The hybrid's gaps of these glasses can miss those of real films by about 2 eV either way. Silica's is 9.9 eV against a measured 8.9 (Afanas'ev and Stesmans, 2000), and MgO's barriers on GaN are 2.3 eV for holes and 0.1 for electrons, against a measured 1.2 and 2.8 (Supardan and colleagues, 2019)."], "quench_ps": 13.8, "partly_crystallised": false, "density_g_cm3": 4.387, "optical_permittivity_zz": 4.809, "gap_ev": {"r2scan": 2.716, "hse06": 3.659, "dielectric_dependent_pbe0": 4.073, "dielectric_dependent_pbe0_with_vibrations": 4.086}, "cations": {"Ti": {"anions_around": 4.95, "median_bond_angstrom": 1.912}, "Y": {"anions_around": 6.75, "median_bond_angstrom": 2.33}}, "largest_force_left_ev_angstrom": 0.067, "structure_from_learned_potential": {"lattice_angstrom": [[11.296, 0.0, 0.0], [0.0, 11.296, 0.0], [0.0, 0.0, 11.296]], "sites_fractional": [["Ti", 0.1734, 0.7526, 0.6071], ["Ti", 0.3199, 0.2687, 0.4062], ["O", 0.7832, 0.2228, 0.815], ["Y", 0.5755, 0.876, 0.8639], ["O", 0.3833, 0.273, 0.0176], ["O", 0.4891, 0.6931, 0.7711], ["N", 0.4919, 0.1858, 0.7323], ["Y", 0.3281, 0.7001, 0.8999], ["O", 0.6069, 0.3157, 0.9223], ["Y", 0.6465, 0.596, 0.6817], ["Ti", 0.5203, 0.1422, 0.2863], ["O", 0.1765, 0.3875, 0.1297], ["Y", 0.8632, 0.8113, 0.5972], ["Y", 0.8097, 0.1779, 0.3007], ["Ti", 0.5216, 0.2974, 0.6097], ["Ti", 0.8664, 0.0369, 0.787], ["O", 0.7225, 0.8275, 0.9759], ["O", 0.4942, 0.9123, 0.6526], ["O", 0.1368, 0.6334, 0.9213], ["N", 0.2903, 0.7178, 0.5022], ["O", 0.1041, 0.5986, 0.6268], ["Ti", 0.1326, 0.4864, 0.2543], ["Y", 0.0485, 0.0371, 0.5869], ["O", 0.0924, 0.2274, 0.9321], ["Y", 0.8584, 0.9149, 0.0993], ["O", 0.9595, 0.3961, 0.0211], ["N", 0.2291, 0.9093, 0.2933], ["Y", 0.3461, 0.0264, 0.7265], ["Y", 0.3698, 0.8773, 0.1377], ["O", 0.7648, 0.4365, 0.3552], ["O", 0.1267, 0.2505, 0.5833], ["O", 0.2453, 0.353, 0.7765], ["O", 0.9242, 0.6678, 0.7617], ["O", 0.7928, 0.4579, 0.7162], ["Y", 0.786, 0.3997, 0.9227], ["O", 0.2378, 0.971, 0.5609], ["Ti", 0.0816, 0.0053, 0.2455], ["Y", 0.4305, 0.638, 0.3774], ["O", 0.4114, 0.2973, 0.2812], ["O", 0.9213, 0.0225, 0.2734], ["N", 0.2673, 0.57, 0.274], ["N", 0.1555, 0.1211, 0.3811], ["Y", 0.3688, 0.4314, 0.1407], ["Y", 0.2022, 0.4315, 0.5954], ["O", 0.9547, 0.4185, 0.533], ["O", 0.9713, 0.9182, 0.737], ["O", 0.8358, 0.009, 0.5914], ["Ti", 0.6584, 0.4241, 0.2321], ["O", 0.5239, 0.6538, 0.5435], ["O", 0.0461, 0.8254, 0.5074], ["O", 0.4973, 0.8026, 0.2933], ["O", 0.9187, 0.0165, 0.9379], ["O", 0.3474, 0.5094, 0.9605], ["Ti", 0.2776, 0.0096, 0.412], ["O", 0.9635, 0.1574, 0.718], ["Ti", 0.0803, 0.7256, 0.0418], ["Y", 0.6323, 0.6814, 0.0899], ["O", 0.5423, 0.4284, 0.6993], ["N", 0.2803, 0.7984, 0.7267], ["O", 0.1682, 0.0861, 0.7577], ["Ti", 0.0584, 0.2548, 0.417], ["O", 0.2086, 0.8298, 0.0219], ["N", 0.0197, 0.4029, 0.767], ["Ti", 0.6433, 0.875, 0.3309], ["O", 0.8242, 0.621, 0.5401], ["O", 0.859, 0.196, 0.106], ["O", 0.1801, 0.3761, 0.3954], ["O", 0.9335, 0.7654, 0.9875], ["O", 0.583, 0.069, 0.9609], ["Ti", 0.8828, 0.5208, 0.4313], ["Y", 0.1278, 0.7393, 0.3332], ["Ti", 0.4212, 0.7622, 0.6352], ["Y", 0.8376, 0.281, 0.6312], ["O", 0.5321, 0.5309, 0.2315], ["N", 0.6453, 0.0436, 0.3459], ["O", 0.9932, 0.2985, 0.2677], ["O", 0.723, 0.7787, 0.7431], ["N", 0.4781, 0.7674, 0.0154], ["O", 0.6964, 0.02, 0.7723], ["O", 0.1004, 0.0978, 0.1188], ["O", 0.9191, 0.1904, 0.4684], ["O", 0.7241, 0.4796, 0.1048], ["Ti", 0.8155, 0.724, 0.8717], ["Ti", 0.4328, 0.1174, 0.0185], ["Ti", 0.9524, 0.5251, 0.6862], ["Y", 0.1379, 0.4448, 0.9394], ["N", 0.3833, 0.3501, 0.527], ["O", 0.7249, 0.5976, 0.9064], ["O", 0.0146, 0.5729, 0.3607], ["O", 0.6957, 0.845, 0.4779], ["N", 0.3428, 0.0138, 0.9322], ["O", 0.7339, 0.8071, 0.2149], ["Ti", 0.6283, 0.1715, 0.8424], ["Ti", 0.1036, 0.2464, 0.7689], ["N", 0.4455, 0.0584, 0.1741], ["O", 0.0326, 0.8517, 0.1815], ["Ti", 0.9995, 0.2588, 0.0967], ["Y", 0.1342, 0.019, 0.9388], ["Y", 0.6492, 0.0235, 0.5665], ["Y", 0.4285, 0.3693, 0.854], ["O", 0.0743, 0.6166, 0.156], ["O", 0.4098, 0.1165, 0.4254], ["O", 0.6361, 0.262, 0.2313], ["O", 0.6608, 0.2321, 0.5474]]}, "structure_after_r2scan": {"lattice_angstrom": [[11.083, 0.035, -0.361], [0.035, 11.224, -0.005], [-0.361, -0.005, 11.377]], "sites_fractional": [["Ti", 0.1654, 0.7334, 0.6386], ["Ti", 0.3296, 0.3079, 0.3341], ["O", 0.7586, 0.2254, 0.7809], ["Y", 0.5901, 0.8624, 0.8559], ["O", 0.3504, 0.2996, 0.9968], ["O", 0.4928, 0.6966, 0.7628], ["N", 0.4793, 0.1858, 0.6859], ["Y", 0.3441, 0.6891, 0.9052], ["O", 0.5837, 0.2842, 0.9096], ["Y", 0.6435, 0.5977, 0.6662], ["Ti", 0.5467, 0.1538, 0.2744], ["O", 0.2309, 0.3996, 0.2143], ["Y", 0.853, 0.8208, 0.615], ["Y", 0.8264, 0.1203, 0.316], ["Ti", 0.5013, 0.3061, 0.5704], ["Ti", 0.854, 0.067, 0.7684], ["O", 0.7454, 0.8161, 0.9782], ["O", 0.4825, 0.9172, 0.6405], ["O", 0.2188, 0.5645, 0.0078], ["N", 0.2726, 0.7171, 0.5203], ["O", 0.1377, 0.5736, 0.6809], ["Ti", 0.1221, 0.5322, 0.2736], ["Y", 0.0523, 0.0439, 0.5907], ["O", 0.0983, 0.2105, 0.9577], ["Y", 0.8784, 0.8807, 0.114], ["O", 0.9017, 0.3107, 0.0331], ["N", 0.2463, 0.9454, 0.2962], ["Y", 0.3421, 0.0255, 0.74], ["Y", 0.3747, 0.8956, 0.1291], ["O", 0.765, 0.4744, 0.353], ["O", 0.1184, 0.2324, 0.5427], ["O", 0.2419, 0.3234, 0.7511], ["O", 0.946, 0.6788, 0.7624], ["O", 0.794, 0.4658, 0.7235], ["Y", 0.7616, 0.3873, 0.9166], ["O", 0.2503, 0.0138, 0.5487], ["Ti", 0.1138, 0.0489, 0.2509], ["Y", 0.4122, 0.6485, 0.3707], ["O", 0.4715, 0.3285, 0.2509], ["O", 0.0059, 0.9976, 0.358], ["N", 0.2279, 0.6518, 0.254], ["N", 0.2128, 0.1727, 0.3404], ["Y", 0.3828, 0.4633, 0.1069], ["Y", 0.1921, 0.4157, 0.5813], ["O", 0.9603, 0.4493, 0.5676], ["O", 0.9598, 0.9383, 0.748], ["O", 0.83, 0.0446, 0.5795], ["Ti", 0.6446, 0.4154, 0.245], ["O", 0.514, 0.6728, 0.5352], ["O", 0.0443, 0.8294, 0.5543], ["O", 0.4874, 0.8123, 0.2986], ["O", 0.9083, 0.0608, 0.9238], ["O", 0.4601, 0.5273, 0.9471], ["Ti", 0.3107, 0.0512, 0.4115], ["O", 0.9651, 0.1862, 0.7093], ["Ti", 0.1144, 0.7004, 0.0892], ["Y", 0.6328, 0.6634, 0.0853], ["O", 0.5281, 0.4301, 0.6735], ["N", 0.2741, 0.8132, 0.7428], ["O", 0.1582, 0.08, 0.7617], ["Ti", 0.0605, 0.2603, 0.3921], ["O", 0.219, 0.8043, 0.0234], ["N", 0.0229, 0.4055, 0.8286], ["Ti", 0.6434, 0.861, 0.335], ["O", 0.8068, 0.6395, 0.5386], ["O", 0.8249, 0.0705, 0.1302], ["O", 0.1096, 0.4116, 0.3959], ["O", 0.9821, 0.7685, 0.9799], ["O", 0.5122, 0.051, 0.8878], ["Ti", 0.8859, 0.5459, 0.445], ["Y", 0.122, 0.7987, 0.3753], ["Ti", 0.4136, 0.7682, 0.6304], ["Y", 0.8274, 0.2984, 0.6087], ["O", 0.5253, 0.5555, 0.234], ["N", 0.6483, 0.0282, 0.3431], ["O", 0.0066, 0.2004, 0.2274], ["O", 0.7309, 0.7602, 0.7541], ["N", 0.4889, 0.7833, 0.0108], ["O", 0.6917, 0.0125, 0.7566], ["O", 0.0572, 0.0129, 0.0979], ["O", 0.9039, 0.2482, 0.4358], ["O", 0.6797, 0.4508, 0.1025], ["Ti", 0.8424, 0.715, 0.8852], ["Ti", 0.4104, 0.1358, 0.0041], ["Ti", 0.9683, 0.5192, 0.7246], ["Y", 0.096, 0.4015, 0.0209], ["N", 0.3638, 0.3841, 0.4734], ["O", 0.7709, 0.5865, 0.9396], ["O", 0.0105, 0.6208, 0.3784], ["O", 0.689, 0.8516, 0.4915], ["N", 0.2992, 0.0288, 0.9647], ["O", 0.7381, 0.793, 0.2239], ["Ti", 0.6021, 0.1604, 0.805], ["Ti", 0.104, 0.2444, 0.8025], ["N", 0.4634, 0.0807, 0.1543], ["O", 0.035, 0.7901, 0.1982], ["Ti", 0.9438, 0.1562, 0.0626], ["Y", 0.1091, 0.9593, 0.9163], ["Y", 0.6289, 0.0356, 0.5502], ["Y", 0.4218, 0.3775, 0.834], ["O", 0.0306, 0.5463, 0.1366], ["O", 0.4481, 0.154, 0.4134], ["O", 0.6846, 0.251, 0.2516], ["O", 0.6475, 0.2555, 0.5239]]}, "run_times": ["r²SCAN and HSE06 on the channel's crystal in our DFT code (8 atoms): 8 s on 16 vCPUs (Intel Xeon).", "melt, quench and vibrations of the glass with PET-MAD, 6 runs (104 atoms): 1,486 to 3,245 s each on 4 vCPUs (AMD EPYC).", "r²SCAN relaxation of the glass in our DFT code, 6 runs (104 atoms): 222 to 560 s each on 16 vCPUs (AMD EPYC).", "levels of the glass in our DFT code, once with HSE06 and twice with dielectric-dependent PBE0, 6 runs (104 atoms): 264 to 636 s each on 16 vCPUs (AMD EPYC, Intel Xeon).", "melt and quench of the insulator on the channel with PET-MAD, 10 runs (277 atoms): 1,412 to 1,787 s each on 16 vCPUs (AMD EPYC).", "r²SCAN relaxation of the stack in our DFT code, 10 runs (373 atoms): 237 to 452 s each on 16 vCPUs (AMD EPYC, Intel Xeon)."]}